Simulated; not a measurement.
{"formula": "K2AuP", "space_group": "Cmcm", "property": "point defect", "of": {"defect": "P vacancy"}, "method": {"name": "DD-RSH-CAM supercell at one k-point, with the atoms held where r²SCAN+rVV10 left them after a search in PBEsol, and corrected for its size", "program": "VASP 6.6.1, with our DFT code for the band gap and the permittivities, and pydefect 0.10.1 for the correction", "known_error": "Seven anion vacancies' levels were 0.2 eV from measured ones on average."}, "notes": ["Charges from +3 to −3 were calculated, in a supercell of 48 atoms whose images lie 9.7 Å apart. There, at one mean-value k-point, away from Γ, VASP relaxed 14 defect structures with PBEsol, and then, with r²SCAN+rVV10, the best at each charge that the defect held. A relaxation stops, often at its first step in the second functional, once it is predicted to gain under 4 meV more in the first or 8 meV in the second, and that gain is counted. One that runs out of steps may have up to 50 meV left. The size correction (after Kumagai and Oba) uses a static permittivity of 7.5 to 15.5 by axis.", "The remaining notes are on the crystal's structure and ground state.", "The gap in r²SCAN+rVV10 is typically 20 to 30% too narrow, by our tests."], "caution": "Some of these results are doubtful; see the notes after them.", "structure": {"cell": {"a": 9.68, "b": 7.396, "c": 6.086}, "sites": [["K", "8g", 0.1716, 0.3541, 0.25], ["Au", "4a", 0, 0, 0], ["P", "4c", 0, 0.7485, 0.25]], "relaxed_in": "r²SCAN+rVV10", "starting_structure": "a measured one from the Crystallography Open Database"}, "values": {"host_band_gap_eV": 1.95, "stable_charges": [1, 0], "transition_levels": [{"charges": "+1/0", "above_valence_band_eV": null, "below_conduction_band_eV": null}]}, "ground_state": {"method": "r²SCAN+rVV10", "program": "our DFT code", "energy_above_hull_meV_per_atom": 0, "magnetic_order": "none"}, "notes_on_the_results": {"notes": ["VASP then ran DD-RSH-CAM on three of the defect's structures and on the perfect cell, with the atoms held. Those are the states that were stable in r²SCAN or might become so, and the hybrid hasn't tested any other charge. The valence-band top is the perfect cell's highest level, moved by r²SCAN's step from its k-point to the true top, and the gap of 1.9 eV is DD-RSH-CAM's by our DFT code. These values leave out spin–orbit coupling, which narrows the ground state's gap by 0.10 eV. DD-RSH-CAM's share of exact exchange falls from 100% at short range to 16% at long range, which is the inverse of the crystal's electronic permittivity, and is half way between at 0.4 Å. Where a band edge is made of d levels whose shell isn't full, DD-RSH-CAM's gap can be far too wide: by 1 to 3 eV in the monoxides from MnO to NiO (Liu et al., 2020, J. Phys.: Condens. Matter 32, 015502). In our tests it is 0.7 eV too wide in TiO₂, whose shell is empty, and in LiCoO₂, whose cobalt has no moment, it is 6.5 eV where HSE06 gives 4.2.", "A carrier that is widely spread in r²SCAN isn't shown to be localised in the hybrid. In so small a cell its exchange with itself and the size correction then make its level too deep, so that isn't settled.", "As the Fermi level rises through the gap, the defect's charge goes from +1 to 0. (+1/0) isn't settled, and came out 1.76 eV above the valence-band top and 0.19 eV below the conduction-band bottom. No negative state was found to be stable in the gap (though the crossing (0/−1) lies only 0.34 eV inside the conduction band).", "Counting from the valence-band top, the study from r²SCAN+rVV10's energies, in HSE06's gap of 1.5 eV, has (+1/0) shallow, about 0.035 eV from the conduction-band bottom by a hydrogen-like model.", "At a charge of +1, its 2 nearest Au (at first 2.40 Å away) move about 0.1 Å inwards. At a charge of 0, with one unpaired electron and 59% of the atoms' spin on six K and two Au, its 2 nearest Au (at first 2.40 Å away) move about 0.05 Å outwards."]}, "run_times": {"this_property": ["Our DFT code, r²SCAN DFPT permittivity and Born charges with their ground state (8 atoms, 5×5×5 k-mesh, further k-points of its own for the field's response): 25 s on 16 vCPUs (AMD EPYC).", "Our DFT code, RPA@r²SCAN dielectric matrix at one q-point with its ground state (8 atoms, 4 k-points, 909 empty bands, 150 eV screening cutoff): 13 s on 16 vCPUs (AMD EPYC).", "Our DFT code, DD-RSH-CAM single point (8 atoms, 105 k-points): 39 s on 16 vCPUs (AMD EPYC).", "Our DFT code, DD-RSH-CAM's screened stand-in single point with band energies (8 atoms, 105 k-points, bands at 1 k-point): 71 s on 16 vCPUs (AMD EPYC).", "Our DFT code, r²SCAN single point, 2 runs (8 atoms): 8 s (48 k-points) and 9 s (180 k-points) on 4 vCPUs (AMD EPYC).", "Our DFT code, r²SCAN single point with band energies, 2 runs (8 atoms, 48 k-points): 8 s (bands at 8 k-points) and 9 s (bands at 70 k-points) on 4 vCPUs (AMD EPYC).", "Our DFT code, HSE06 single point with band energies (8 atoms, 105 k-points, bands at 1 k-point): 71 s on 16 vCPUs (AMD EPYC).", "Our DFT code, r²SCAN single point with band energies (8 atoms, 105 k-points, bands at 4 k-points): 8 s on 4 vCPUs (AMD EPYC).", "Our DFT code, r²SCAN DFPT Γ-point phonons, permittivity and Born charges with their ground state (8 atoms, 5×5×5 k-mesh, further k-points of its own for the field's response): 44 s on 16 vCPUs (AMD EPYC).", "pydefect, finite-size charge corrections, 17 runs: 2 to 3 s each on 4 vCPUs, summing to 43 s.", "Its runs, timed or not, include those on the perfect crystal, and the semilocal search for the defect's structures."]}}